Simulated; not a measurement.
{"film": "amorphous Ga–Zn oxide (Ga:Zn = 1:1)", "defect": "one added H", "method": "Plane-wave PAW DFT in VASP 6.6.1, with the potentials In_d, Ga_d_GW, Zn, O and H, at 450 eV, in a periodic amorphous cell of about 72 metal atoms, made self-consistent at the one k-point (¼, ¼, ¼). Each run begins with a rough one in PBEsol, which in a charged cell gives a BRMIX warning, as it starts from neutral atoms. Every run is a single point at a structure that r²SCAN relaxed in our DFT code, in a cell that a learned potential had quenched. A defect's structure is a minimum from a search about one site. It needn't be the lowest there, nor its charge the stable one. The cell has one defect for about 100 O, and a uniform background cancels any charge. Its O are matched to the perfect film's by the least movement, which also names any vacant site, and a distance from the defect is from the nearest of that site and its H. r²SCAN and LAK are meta-GGAs, and HSE06 is a screened hybrid. A shift is a core electron's binding energy, as XPS sees it, less its element's mean in the perfect cell. An initial-state shift has no hole, and is that of the depth of r²SCAN's 1s level, for the metals too. A shift with the hole comes from the cost in total energy of taking an electron from one atom's O 1s, In 3d, Ga 2p or Zn 2p shell and out of the cell, while the valence electrons relax, without spin, and the atoms and the other core electrons are held. That cost less the 1s level's depth is set against its mean over eight O, or two atoms of that metal, drawn at random from the perfect cell, and the difference is added to the initial-state shift. A defect's cell is aligned with the perfect one on the levels of the half of the atoms that lie furthest from the defect. The atoms described are any hydroxyl's O, the nearest metal to any H on metal and, where electrons are trapped, the nearby metal or pair of metals whose spheres gain most s electrons in r²SCAN. Beside an H, those must also match the metals that hold the electrons in our DFT code. If that leaves no O or no metal, the most changed one is added, which is that within 4 Å whose 1s level the defect moves most, up or down. In, Ga and Zn count as bonded to O within 2.65, 2.35 and 2.5 Å, and to H within 2.45, 2.2 and 2.25, and H to O within 1.3.", "film's_making": "The film is modelled by 8 cubic, periodic and stoichiometric cells of 162 atoms, with no surface and no hydrogen of their own. A learned potential cooled each from a melt, at 10 K/ps from 1,900 to 700 K, at no pressure. r²SCAN relaxed the cells to zero pressure, though a cube keeps a shear stress of about 1 GPa, and aged them: it put a vacancy (neutral, and +2) or a proton at each O, or a hydride beside each metal atom, relaxed, undid that and relaxed again, and kept any form that was over 0.04 eV lower with no O–O or metal–metal bond. A wider search can still find lower ones. A sputtered or ALD film isn't made so, and its structure may differ.", "known_errors": "An initial-state shift can have the wrong sign beside a defect: in our first 450 or so defects, r²SCAN's hole added 0.4 to 1.0 eV at a hydroxyl, and took 0.3 to 1.0 eV from a metal with trapped electrons, 0.2 ± 0.1 from a hydride's metal and 0.1 ± 0.2 from an O beside a vacancy. Beside a charged defect that was alone, with no free carriers, the shifts would be roughly 0.2 eV higher for each positive charge and lower for each negative one, which can be 100% of them, and that isn't added. The few drawn atoms leave the zero of the shifts with a hole unsure by about 0.04 eV, or 8% of a shift of 0.5 eV. In five defects' cells, a cutoff of 600 eV or four k-points moved r²SCAN's shifts by at most 0.01 eV, or 2% of their mean size. Between gases, such shifts were within about 5% of those of PySCF with all electrons, though each metal had only two or three gases. No larger cell was tried, and no second code has repeated a film.", "lab_check": "Against hydroxyls' measured O 1s shifts in eight crystalline hydroxides and oxyhydroxides, r²SCAN's were 14% (0.16 eV) off on average, mostly too small, which passes our bar of 25%. LAK's and HSE06's were 12% off. In amorphous InGaZnO₄, ZnGa₂O₄ and ZnAl₂O₄, seven separations of O 1s from a metal's line, less the same in that metal's own oxide, were 92% (0.23 eV) off in r²SCAN, which misses that bar, though the sources themselves scatter by 0.1 to 0.3 eV. The shifts of metal–metal bonds in GaSe and InSe had the right sign and were 33% too small, but are too few for a test. No shift at a vacancy or a hydride was checked.", "series": "XPS shifts: added H atoms in amorphous Ga–Zn oxide (Ga:Zn = 1:1)", "cell": {"name": "cell 6, site 87", "atoms_with_no_defect": "Ga36 Zn36 O90", "side_Å": 12.66, "film's_density_g/cm³": 5.17}, "charge": "+1", "hydrogen_is": "a hydroxyl", "atoms_within_4_Å_of_the_defect_or_described_below,_by_their_numbers_in_this_cell,_xyz_in_Å": "H 162: 0.00 0.00 0.00; O 110: -0.75 -0.10 -0.67; O 153: 1.22 0.24 0.97; Zn 62: 1.90 1.51 -0.37; Ga 10: -2.21 -1.07 -0.15; Ga 5: -0.24 0.51 -2.43; Ga 2: 1.92 -1.46 0.91; O 87: 1.52 0.80 -2.12; Zn 42: 0.30 1.30 2.46; O 99: -2.15 -1.70 1.54; O 151: 2.19 -2.12 -0.84; O 78: 0.72 -2.79 1.41; O 161: 0.78 3.22 -0.27; O 94: -0.15 -1.77 -2.82; O 157: -1.34 2.10 -2.26; O 147: -1.47 2.24 2.20; O 124: -3.49 0.22 -0.26; Zn 48: 2.53 -0.81 -2.32; O 132: -2.49 -2.53 -1.30; Ga 19: -0.96 -2.92 2.21; Ga 1: -0.72 3.57 -1.25; O 134: 0.20 0.01 3.88", "about_this_form": ["The film doesn't go back once this defect is undone, so its changes include a lasting rearrangement."], "atoms": [{"line": "O 1s of atom 110", "is": "a hydroxyl's O", "neighbours_(and_how_many_O_each_metal_has)": "Ga at 1.83 Å (4 O), Ga at 1.92 Å (5 O); H at 1.013 Å", "from_the_defect_Å": 1.01, "in_the_perfect_film": "Ga at 1.83 Å (4 O), Ga at 1.88 Å (4 O), Ga at 1.90 Å (4 O)", "moved_from_there_Å": 0.97, "initial-state_shift_in_r²SCAN_eV": 0.62, "of_which_the_change_from_the_perfect_film_eV": 0.48, "shift_with_the_hole_eV": {"r²SCAN": 1.26, "LAK": 1.37, "HSE06": 1.29}}, {"line": "Ga 2p of atom 10", "is": "the most changed metal within 4 Å", "neighbours": "O at 1.81, 1.82, 1.83 and 1.88 Å; nearest metal Zn at 3.12 Å", "from_the_defect_Å": 2.46, "in_the_perfect_film": "O at 1.80, 1.82, 1.83 and 1.94 Å; nearest metal Ga at 2.73 Å", "moved_from_there_Å": 0.07, "initial-state_shift_in_r²SCAN_eV": 0.23, "of_which_the_change_from_the_perfect_film_eV": -0.2, "shift_with_the_hole_eV": {"r²SCAN": 0.3, "LAK": 0.3, "HSE06": 0.34}}], "other_atoms_within_4_Å": {"columns": "the atom (and its neighbours), its distance from the defect in Å, its initial-state shift in r²SCAN, and the change in that from the perfect film, in eV", "rows": ["O 153 (GaZn2) 1.57 0.19 0.28", "Zn 62 (4 O) 2.46 -0.29 0.02", "Ga 5 (5 O, was 4 O) 2.49 0.00 0.10", "Ga 2 (4 O) 2.58 0.23 0.03", "O 87 (GaZn2) 2.72 -0.52 -0.24", "Zn 42 (4 O) 2.80 -0.04 0.04", "O 99 (Ga2Zn) 3.14 0.18 -0.20", "O 151 (GaZn3) 3.16 0.03 -0.18", "O 78 (Ga3) 3.21 0.38 -0.02", "O 161 (GaZn3) 3.33 -0.04 -0.06", "O 94 (Ga2Zn2, was GaZn3) 3.33 -0.38 0.20", "O 157 (Ga3) 3.37 0.24 -0.24", "O 147 (Ga2Zn) 3.47 0.00 -0.09", "O 124 (Ga2Zn) 3.51 0.13 -0.07", "Zn 48 (4 O) 3.52 -0.46 -0.15", "O 132 (Ga2Zn2) 3.78 0.91 0.19", "Ga 19 (4 O) 3.79 0.16 -0.01", "Ga 1 (4 O) 3.85 -0.02 -0.01", "O 134 (GaZn2) 3.88 -0.53 -0.04"]}, "initial-state_shifts_in_r²SCAN_of_the_cell's_89_O_other_than_a_hydroxyl's": {"mean_change_from_the_perfect_film_of_the_12_within_4_Å_eV": -0.04, "greatest_eV": {"here": 1.02, "at_the_same_sites_in_the_perfect_film": 1.06}, "number_over_+0.8_eV": {"here": 2, "at_the_same_sites_in_the_perfect_film": 1}}, "rough_addition_to_the_shifts_beside_the_defect_if_it_were_alone,_with_no_background_or_free_carriers,_as_a_point_charge_in_the_film's_calculated_static_permittivity_eV": 0.24, "mean_seconds_for_one_hole_on_16_vCPUs,_with_the_last_two_starting_from_r²SCAN's_orbitals": {"the start in PBEsol": 169, "r²SCAN": 209, "LAK": 235, "HSE06": 1734}, "run_times": ["r²SCAN ground state, with core levels and field gradients, in VASP, 2 runs (162 to 163 atoms): 529 to 688 s each on 16 vCPUs (AMD EPYC).", "single points with a core hole in r²SCAN, then LAK, then HSE06, in VASP, 2 runs (163 atoms): 2,219 to 2,477 s each on 16 vCPUs (Intel Xeon).", "LAK ground state, with core levels and field gradients, in VASP (163 atoms): 578 s on 16 vCPUs (AMD EPYC).", "HSE06 ground state, with core levels and field gradients, in VASP (163 atoms): 2,947 s on 16 vCPUs (AMD EPYC)."]}